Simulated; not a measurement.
{"material": "amorphous Si₇₅Ba₂₅ oxynitride with 53% N", "family": "silicate glasses and oxynitrides", "design": {"base": "Si", "second": "Ba", "second_percent": 25, "third": null, "third_percent": 0, "fourth": null, "fourth_percent": 0, "nitrogen": 53}, "nominal_atomic_percent": {"Ba": 10.49, "N": 30.76, "O": 27.28, "Si": 31.47}, "method": "One cell of this glass, which learned potentials quenched from the melt and DFT then relaxed. One cell's values scatter about the glass's. Springs kept the hot anions from pairing. So fast a quench leaves more disorder than a real glass has, and the composition may really crystallise or unmix. VASP then calculated the cells in r²SCAN+rVV10 at one k-point, without spin. A cell counts as relaxed if no force is over 0.15 eV/Å. A learned potential proposes how the ions follow a strain or a field, and directions in which it slides are pinned. That can leave one cell's modulus a fifth too high. The moduli are Voigt's averages, an upper bound. Neighbours are counted within 1.32 times the cation's usual distance to its three nearest anions, and their means are over the cations. The mean bond length averages each kind of bond's median. The formation energy is from the elements' crystals and molecules, whose runs had their own cutoff and k-meshes, with no correction. The electrons' responses are plain r²SCAN's. The spectrum is of independent electrons on a finer mesh, with the empty bands raised by HSE06's shift. Tauc's line is fitted where α is 30,000 to 200,000 per cm, and no gap is given where it ends well below the cells' lowest transitions. The index is at 633 nm, from ε∞ in a finite field, with that spectrum's dispersion.", "check_against_measurements": {"summary": "Against measurements on dense films and bulk glasses of oxides and oxynitrides, this method's mean error, and its root-mean-square error in a change, were: density 1% low and 5% (45 cases); Young's modulus 18% low and 21% (29 cases); index 1% high and 3% (34 cases); dielectric constant κ 3% low and 37% (76 cases); Tauc gap 13% low and 23% (31 cases, and 1 with no value). Over amorphous materials of all sorts, they were 1% high and 2% for 50 bond lengths, and 1% high and 13% for 53 coordination numbers. No formation energy or thermal conductivity was compared.", "properties": {"density": {"bar": "met", "least_change_taken_as_resolved": "12%"}, "Young's modulus": {"bar": "missed, with an error in a change of 21% (23% among films), against a bar of 11% and 64% for predicting no change", "least_change_taken_as_resolved": "26%"}, "refractive index": {"bar": "missed, with an error in a change of 4.1% among films, against a bar of 3.5% and 19% for predicting no change", "least_change_taken_as_resolved": "7%"}, "dielectric constant κ": {"bar": "missed, with an error in a change of 37% (45% among films), against a bar of 15% and 90% for predicting no change", "least_change_taken_as_resolved": "57%"}, "Tauc gap": {"bar": "missed, with an error in a change of 23%, against a bar of 9% and 39% for predicting no change", "least_change_taken_as_resolved": "26%"}, "mean bond length": {"bar": "missed, with an error in a change of 2.7% among films, against a bar of 2% and 22% for predicting no change", "least_change_taken_as_resolved": "4%"}, "mean coordination number": {"bar": "missed, with an error in a change of 13% (15% among films), against a bar of 10% and 69% for predicting no change", "least_change_taken_as_resolved": "17%"}}}, "atoms_in_the_cell": {"Ba": 10, "N": 30, "O": 27, "Si": 31}, "density_g_per_cm3": 3.579, "youngs_modulus_gpa": 90.282, "mean_coordination": 4.561, "mean_bond_length_angstrom": 2.074, "formation_energy_ev_per_atom": -2.059, "static_dielectric_constant": 8.877, "refractive_index": 1.803, "tauc_gap_ev": 4.804, "bulk_modulus_gpa": 79.302, "shear_modulus_gpa": 34.452, "electronic_dielectric_constant": 3.17, "hse06_gap_between_levels_at_gamma_ev": 4.016, "failures": [], "structure_from_the_learned_potential": {"cubic_cell_side_angstrom": 11.294, "positions_angstrom": {"Ba": [[0.081, 9.215, 6.181], [6.624, 3.077, 8.274], [9.534, 5.825, 5.392], [7.433, 6.214, 0.823], [5.836, 5.303, 3.973], [0.817, 3.372, 8.459], [6.403, 9.179, 3.831], [9.657, 1.308, 5.469], [3.724, 9.349, 7.505], [0.036, 8.953, 10.232]], "N": [[4.907, 8.022, 10.964], [3.367, 0.964, 3.557], [3.592, 3.065, 1.459], [1.023, 2.3, 0.898], [6.128, 0.66, 4.117], [1.555, 3.136, 3.478], [8.546, 1.634, 2.9], [4.001, 1.806, 6.229], [2.65, 7.629, 1.818], [6.016, 7.444, 6.168], [10.302, 3.654, 2.044], [2.284, 4.266, 5.963], [5.045, 4.659, 6.465], [4.383, 3.203, 4.174], [2.346, 10.74, 5.755], [6.052, 8.809, 8.615], [10.674, 0.058, 1.706], [1.029, 1.842, 6.085], [2.234, 0.688, 8.266], [2.689, 3.806, 10.49], [3.672, 5.758, 0.316], [10.288, 4.229, 10.44], [8.073, 3.612, 1.025], [7.581, 11.212, 1.321], [2.935, 9.857, 10.003], [0.986, 6.243, 10.248], [1.386, 5.074, 1.513], [9.724, 1.637, 0.129], [1.56, 10.1, 2.954], [5.743, 3.996, 10.978]], "O": [[5.519, 10.727, 10.799], [3.359, 6.798, 6.353], [5.345, 7.117, 2.173], [7.637, 9.891, 6.887], [7.062, 6.545, 9.643], [3.754, 9.523, 3.775], [8.428, 4.933, 7.899], [8.117, 4.221, 3.82], [6.056, 2.138, 1.8], [0.186, 6.826, 3.106], [0.741, 6.651, 6.044], [10.354, 10.173, 4.13], [6.918, 1.64, 10.631], [8.829, 7.251, 2.938], [3.904, 9.848, 1.281], [0.759, 0.187, 10.542], [7.978, 10.688, 9.759], [2.471, 6.077, 4.001], [10.127, 6.581, 0.725], [9.699, 6.722, 9.563], [10.846, 3.795, 5.226], [10.724, 8.838, 1.761], [4.715, 6.478, 8.538], [3.133, 1.115, 10.848], [8.372, 7.533, 7.534], [8.274, 1.031, 7.643], [9.975, 10.197, 8.101]], "Si": [[10.23, 7.336, 2.18], [2.336, 0.13, 9.797], [6.646, 2.844, 0.443], [8.745, 3.351, 2.656], [10.687, 5.83, 10.589], [2.037, 5.335, 11.182], [1.06, 3.225, 5.155], [4.192, 7.166, 1.03], [2.665, 10.817, 4.135], [9.669, 3.343, 0.374], [5.64, 7.476, 9.479], [2.566, 2.441, 0.245], [0.691, 3.583, 2.075], [2.366, 0.946, 6.619], [4.187, 4.169, 0.176], [2.898, 9.202, 2.375], [8.392, 6.329, 8.641], [4.877, 6.302, 6.885], [6.962, 8.42, 7.276], [4.292, 9.671, 10.98], [3.9, 3.558, 5.863], [9.119, 0.731, 1.512], [1.695, 6.37, 2.6], [0.02, 1.022, 0.441], [2.125, 5.976, 5.629], [7.008, 0.01, 10.916], [3.17, 2.628, 3.061], [4.693, 1.471, 4.585], [8.474, 10.805, 8.135], [6.893, 1.054, 2.678], [11.158, 10.111, 2.746]]}}, "structure_relaxed_by_dft": {"cubic_cell_side_angstrom": 11.283, "positions_angstrom": {"Ba": [[0.122, 9.235, 6.236], [6.631, 3.073, 8.277], [9.558, 5.853, 5.365], [7.421, 6.226, 0.763], [5.885, 5.298, 3.939], [0.772, 3.326, 8.452], [6.382, 9.129, 3.79], [9.643, 1.317, 5.48], [3.717, 9.315, 7.495], [11.21, 8.978, 10.288]], "N": [[4.903, 8.006, 10.933], [3.396, 0.963, 3.551], [3.582, 3.052, 1.44], [1.01, 2.297, 0.89], [6.136, 0.648, 4.163], [1.566, 3.123, 3.47], [8.547, 1.611, 2.914], [4.002, 1.825, 6.235], [2.625, 7.611, 1.798], [6.014, 7.488, 6.145], [10.29, 3.655, 2.057], [2.291, 4.269, 5.955], [5.07, 4.675, 6.447], [4.391, 3.21, 4.167], [2.399, 10.74, 5.746], [6.066, 8.824, 8.606], [10.665, 0.038, 1.691], [1.046, 1.836, 6.084], [2.243, 0.673, 8.253], [2.677, 3.791, 10.464], [3.655, 5.751, 0.287], [10.22, 4.234, 10.436], [8.044, 3.612, 1.082], [7.562, 11.18, 1.342], [2.91, 9.828, 10.001], [0.966, 6.23, 10.208], [1.373, 5.065, 1.488], [9.693, 1.64, 0.147], [1.565, 10.092, 2.952], [5.744, 4.005, 10.998]], "O": [[5.506, 10.714, 10.78], [3.375, 6.807, 6.285], [5.336, 7.096, 2.147], [7.674, 9.921, 6.905], [7.032, 6.507, 9.573], [3.76, 9.492, 3.763], [8.431, 4.929, 7.833], [8.128, 4.15, 3.909], [6.047, 2.125, 1.847], [0.163, 6.786, 3.105], [0.753, 6.671, 6.018], [10.364, 10.197, 4.164], [6.894, 1.638, 10.66], [8.787, 7.214, 2.93], [3.915, 9.813, 1.278], [0.742, 0.203, 10.509], [7.987, 10.673, 9.786], [2.461, 6.046, 3.971], [10.114, 6.606, 0.706], [9.665, 6.72, 9.538], [10.852, 3.798, 5.23], [10.692, 8.825, 1.807], [4.675, 6.525, 8.484], [3.124, 1.103, 10.83], [8.375, 7.542, 7.496], [8.316, 1.06, 7.691], [9.996, 10.196, 8.153]], "Si": [[10.201, 7.315, 2.185], [2.324, 0.115, 9.784], [6.623, 2.84, 0.486], [8.747, 3.333, 2.696], [10.657, 5.827, 10.561], [2.022, 5.326, 11.141], [1.074, 3.219, 5.15], [4.174, 7.156, 1.004], [2.69, 10.807, 4.121], [9.631, 3.349, 0.395], [5.629, 7.479, 9.44], [2.553, 2.43, 0.233], [0.693, 3.576, 2.072], [2.392, 0.951, 6.611], [4.171, 4.165, 0.16], [2.892, 9.178, 2.366], [8.38, 6.323, 8.59], [4.886, 6.322, 6.839], [6.971, 8.446, 7.26], [4.284, 9.649, 10.959], [3.912, 3.578, 5.852], [9.105, 0.712, 1.522], [1.68, 6.35, 2.577], [0.0, 1.026, 0.431], [2.132, 5.971, 5.602], [6.994, 0.005, 10.932], [3.186, 2.624, 3.049], [4.703, 1.479, 4.603], [8.491, 10.809, 8.167], [6.894, 1.034, 2.712], [11.15, 10.112, 2.765]]}}, "run_times": ["melt and quench on the learned potential PET-MAD-S 1.6 (with VASP's single points, to correct its pressure), 6 runs (97 to 102 atoms): 7,676 to 8,252 s each on 4 vCPUs (AMD EPYC).", "r²SCAN+rVV10 relaxation in VASP, 6 runs (97 to 102 atoms): 496 to 1,574 s each on 16 vCPUs (AMD EPYC, Intel Xeon).", "r²SCAN response to a field in VASP, 4 runs (98 to 102 atoms): 868 to 1,337 s each on 16 vCPUs (AMD EPYC, Intel Xeon).", "r²SCAN+rVV10 force constants in VASP, 4 runs (98 to 102 atoms): 473 to 719 s each on 16 vCPUs (AMD EPYC, Intel Xeon).", "r²SCAN+rVV10 elastic constants in VASP, 6 runs (97 to 102 atoms): 688 to 1,745 s each on 16 vCPUs (AMD EPYC, Intel Xeon).", "HSE06 levels in VASP, 4 runs (98 to 102 atoms): 181 to 279 s each on 16 vCPUs (AMD EPYC, Intel Xeon).", "r²SCAN optical spectrum in VASP, 4 runs (98 to 102 atoms): 678 to 1,194 s each on 16 vCPUs (AMD EPYC, Intel Xeon)."]}